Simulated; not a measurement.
{"formula": "NaLi2AsO4", "space_group": "Pmn2_1", "property": "dielectric response", "method": {"name": "r²SCAN perturbation theory, at 0 K", "program": "dft", "known_error": "In our tests against measurements, in r²SCAN, electronic permittivities of main-group and closed-shell compounds were typically 4% too high (65 crystals), and static ones under 20 were 4% off (85, mostly measured at room temperature)."}, "notes": ["The indices and the reflectance, at normal incidence, hold well below the gap and above the vibrations, and the polarisability is by Clausius and Mossotti's relation. A single permittivity is a mean over directions, and the single index and the reflectance follow from the mean electronic permittivity. The principal indices are listed lowest first, and the birefringence is their spread.", "Tensors have x along a and y in the plane of a and b, and a Born tensor is that of the atom at its site's listed position, with a row for each direction of the field. An element's sites are numbered in the structure's order.", "The listed frequencies are harmonic, at Γ and transverse, with each degenerate set given once. Stability away from Γ wasn't calculated.", "The static permittivity is for a cell that keeps its shape, so it leaves out any part from a piezoelectric strain.", "The remaining notes are on the crystal's structure and ground state.", "The gap in r²SCAN is typically 20 to 30% too narrow, by our tests."], "values": {"static_permittivity": 5.84, "electronic_permittivity": 2.59, "ionic_permittivity": 3.25, "refractive_index": 1.61, "principal_refractive_indices": [1.599, 1.613, 1.613], "birefringence": 0.014, "reflectance_below_the_gap": 0.054, "electronic_polarisability_Å3_per_formula_unit": 7.52, "static_permittivity_tensor": [[4.98, 0, 0], [0, 6.53, 0], [0, 0, 6.0]], "electronic_permittivity_tensor": [[2.56, 0, 0], [0, 2.6, 0], [0, 0, 2.6]], "born_charges_e": [{"site": "Na", "mean": 1.08, "tensor": [[1.09, 0, 0], [0, 1.07, -0.02], [0, -0.05, 1.09]]}, {"site": "Li", "mean": 1.03, "tensor": [[1.03, -0.08, -0.1], [0.08, 1.05, 0.05], [0.11, -0.04, 1.03]]}, {"site": "As", "mean": 3.08, "tensor": [[3.06, 0, 0], [0, 3.02, 0.01], [0, -0.02, 3.16]]}, {"site": "O1", "mean": -1.54, "tensor": [[-1.32, 0, 0], [0, -2.04, -0.14], [0, -0.12, -1.26]]}, {"site": "O2", "mean": -1.54, "tensor": [[-1.33, 0, 0], [0, -1.22, -0.12], [0, -0.12, -2.08]]}, {"site": "O3", "mean": -1.57, "tensor": [[-1.78, 0.35, -0.3], [0.27, -1.46, 0.09], [-0.31, 0.11, -1.48]]}], "infrared_active_frequencies_cm-1": [126, 140, 142, 160, 171, 194, 207, 214, 215, 287, 307, 345, 348, 356, 367, 379, 392, 396, 412, 424, 431, 440, 458, 466, 471, 476, 479, 499, 791, 793, 799, 802, 823, 827, 849], "permittivity_that_each_adds": [0.03, 0.02, 0.01, 0.34, 0.24, 0.36, 0.04, 0.01, 0.0, 0.01, 0.1, 0.04, 0.02, 0.02, 0.02, 0.0, 0.19, 0.13, 0.01, 0.17, 0.06, 0.4, 0.1, 0.29, 0.23, 0.0, 0.0, 0.04, 0.0, 0.1, 0.05, 0.03, 0.13, 0.02, 0.03], "other_optical_frequencies_cm-1": [116, 192, 200, 311, 325, 390, 433, 457, 492, 855], "highest_polar_longitudinal_frequency_cm-1": 898}, "structure": {"cell": {"a": 6.999, "b": 5.174, "c": 5.025}, "sites": [["Na", "2a", 0, 0.2149, 0], ["Li", "4b", 0.2497, 0.3209, 0.4847], ["As", "2a", 0, 0.8105, 0.4751], ["O", "2a", 0, 0.1332, 0.5384], ["O", "2a", 0, 0.7691, 0.1399], ["O", "4b", 0.1977, 0.6722, 0.6044]], "relaxed_in": "r²SCAN", "starting_structure": "a calculated one from the Materials Project"}, "ground_state": {"method": "r²SCAN", "program": "dft", "energy_above_hull_meV_per_atom": 0, "magnetic_order": "none"}, "notes_on_the_results": {"notes": ["Of the 3.25 that the ions add to the mean permittivity, 0.40 comes from the vibration at 440 cm⁻¹ (kinetic energy 78% Li and 21% O), 0.36 from that at 194 cm⁻¹ (86% Na) and 0.34 from that at 160 cm⁻¹ (70% Na, 14% As and 13% O). The polar vibrations' mean frequency, weighted by what each adds and taken over inverse squares, is 272 cm⁻¹. That leaves out those under 160 cm⁻¹, which together add only 0.06.", "The lowest optical vibration's kinetic energy is 41% O, 31% As and 28% Na, and the highest one's 79% O and 21% As."]}, "run_times": {"this_property": ["r²SCAN DFPT Γ-point phonons, permittivity and Born charges with their ground state (16 atoms, 72 k-points, further k-points of its own for the field's response): 30 s on 16 vCPUs (AMD EPYC)."]}}